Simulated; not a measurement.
{"material": "Zn₀.₇₅Mg₀.₂₅S₀.₄₃₇₅Se₀.₅₆₂₅/In₀.₁₂₅Al₀.₈₇₅P₀.₉₃₇₅Sb₀.₀₆₂₅ on Ge(110)", "family": "junctions between semiconductors of different families", "design": {"substrate": "Ge", "face": "110", "first": "Zn0.75Mg0.25S0.4375Se0.5625", "second": "In0.125Al0.875P0.9375Sb0.0625"}, "junction": "Zn₀.₇₅Mg₀.₂₅S₀.₄₃₇₅Se₀.₅₆₂₅/In₀.₁₂₅Al₀.₈₇₅P₀.₉₃₇₅Sb₀.₀₆₂₅ on Ge(110)", "substrate": "Ge", "face": "110", "method": "VASP. Each layer is strained to the substrate's lattice and relaxed in r²SCAN+rVV10. Its band edges are HSE06's, plus the shift that spin–orbit coupling gives the valence edge in r²SCAN. A superlattice of the two, relaxed in r²SCAN, lines them up. An alloy's conduction edge is the centre of its lowest unfolded valley. Its valence edge comes from the centre of its cell's three top levels, split again by the standard three-band formula, with its parents' calculated splitting under this strain and the cell's own strength of spin–orbit coupling.", "check_against_measurements": {"summary": "Against 14 measured junctions between families, the barrier for holes missed by 0.38 eV on average and by up to 0.75. Ten have germanium or its tin alloy as one side, six of them from one laboratory, and all ten steps came out too large in size. Only two join a III–V to a II–VI, and both came out about 0.2 eV too small. The other two, with silicon and copper chloride, came out 0.6 eV too small, and silicon-rich layers were left out of these rules after that was seen. Ten were measured on (001), where the offset depends on the interface's make-up, and all were calculated on (110). Barriers for electrons missed by 0.34 on average, their changes were no better than predicting none, and the gaps weren't scored.", "properties": {"barrier for holes": {"bar": "missed, with values 0.38 eV off on average against a bar of 0.34, though its error in a change is 0.17 where predicting no change has 0.49", "least_change_taken_as_resolved": "0.65 eV"}}, "failed": {"barrier for electrons": "an error in a change of 0.34 eV, against a bar of 0.17 and 0.33 for predicting no change"}}, "limits": "The atoms are at rest and the interfaces abrupt. Each layer is taken as coherent and uniform, whether or not it could be grown so. This method's gaps are mostly too small, by up to about 0.3 eV in cubic III–V compounds, 0.5 in cubic II–VI ones and 0.9 in ZnO, so it can close a narrow gap that is really open. Real interfaces between families mix and dope each other, which is left out. Against the centre of the top levels in cells of 256 atoms, in r²SCAN without spin–orbit coupling, an alloy's valence edge was mostly within 0.04 eV, but up to 0.12 too low in alloys of very unlike anions, whose highest, partly localised level lay up to 0.18 above it. The small cell also mixes the valleys, so the conduction edge can lie 0.3 eV above the cell's lowest level, and is then uncertain by about 0.1.", "definition": "A barrier is the step in energy that a carrier meets in passing from the first layer into the second, as the mean of the superlattice's two interfaces. For electrons it is the second layer's conduction edge less the first's, and for holes the first layer's valence edge less the second's.", "barriers_eV": {"HSE06": {"electrons": -0.021, "holes": -0.914}, "HSE06 with spin–orbit coupling": {"electrons": -0.021, "holes": -0.888}}, "alignment_as_calculated": "of type I, with both carriers in the second layer, though its smaller barrier is near enough to zero for the method's error to change the type", "first_layer": {"material": "Zn0.75Mg0.25S0.4375Se0.5625", "cell": "one special quasirandom structure of 32 atoms", "unstrained_a_by_Vegards_law_A": 5.597, "mean_strain_in_plane_percent": 0.95, "strain_along_growth_axis_percent": -0.83, "mean_tensile_stress_in_plane_GPa": 1.1, "mean_bond_lengths_A": {"Mg–S": 2.444, "Mg–Se": 2.542, "Zn–S": 2.358, "Zn–Se": 2.454}, "band_gap_eV": {"HSE06": 2.86, "HSE06 with spin–orbit coupling": 2.796}, "HSE06_valleys_above_conduction_edge_eV": {"Γ": [0.0], "X": [1.15, 1.14, 1.13], "L": [1.28, 1.27, 1.34, 1.34], "Δ": [1.29, 1.28, 1.27]}, "splitting_of_top_two_valence_bands_from_its_parents_under_this_strain_eV": 0.069, "small_cells_own_highest_level_above_the_valence_edge_eV": 0.013, "structure_before_relaxing": {"cell_A": [[7.99, 0.0, 0.0], [0.0, 11.3, 0.0], [0.0, 0.0, 7.871]], "symbols": ["Zn", "S", "Zn", "Se", "Zn", "S", "Zn", "Se", "Zn", "S", "Zn", "S", "Zn", "Se", "Zn", "Se", "Zn", "S", "Mg", "S", "Zn", "Se", "Mg", "Se", "Mg", "Se", "Zn", "S", "Zn", "Se", "Mg", "Se"], "positions_A": [[0.0, 0.0, 0.984], [0.0, 1.412, 2.952], [1.998, 2.825, 2.952], [1.998, 4.238, 0.984], [0.0, 0.0, 4.919], [0.0, 1.412, 6.887], [1.998, 2.825, 6.887], [1.998, 4.238, 4.919], [0.0, 5.65, 0.984], [0.0, 7.062, 2.952], [1.998, 8.475, 2.952], [1.998, 9.888, 0.984], [0.0, 5.65, 4.919], [0.0, 7.062, 6.887], [1.998, 8.475, 6.887], [1.998, 9.888, 4.919], [3.995, 0.0, 0.984], [3.995, 1.412, 2.952], [5.993, 2.825, 2.952], [5.993, 4.238, 0.984], [3.995, 0.0, 4.919], [3.995, 1.412, 6.887], [5.993, 2.825, 6.887], [5.993, 4.238, 4.919], [3.995, 5.65, 0.984], [3.995, 7.062, 2.952], [5.993, 8.475, 2.952], [5.993, 9.888, 0.984], [3.995, 5.65, 4.919], [3.995, 7.062, 6.887], [5.993, 8.475, 6.887], [5.993, 9.888, 4.919]]}, "structure_after_relaxing": {"cell_A": [[7.99, 0.0, 0.0], [0.0, 11.3, 0.0], [0.0, 0.0, 7.85]], "symbols": ["Zn", "S", "Zn", "Se", "Zn", "S", "Zn", "Se", "Zn", "S", "Zn", "S", "Zn", "Se", "Zn", "Se", "Zn", "S", "Mg", "S", "Zn", "Se", "Mg", "Se", "Mg", "Se", "Zn", "S", "Zn", "Se", "Mg", "Se"], "positions_A": [[0.041, -0.025, 1.003], [0.058, 1.344, 2.924], [1.979, 2.674, 2.944], [1.924, 4.153, 1.006], [0.034, 0.082, 4.896], [0.051, 1.322, 6.894], [1.919, 2.736, 6.864], [1.977, 4.2, 4.877], [-0.025, 5.647, 1.064], [-0.006, 7.111, 2.912], [1.915, 8.484, 2.882], [1.975, 9.903, 1.006], [0.026, 5.724, 4.82], [0.043, 7.048, 6.895], [1.973, 8.543, 6.942], [1.968, 9.897, 4.893], [3.957, -0.086, 1.059], [3.928, 1.359, 2.913], [6.002, 2.71, 2.891], [6.081, 4.252, 1.014], [3.958, 0.022, 4.829], [3.957, 1.355, 6.897], [6.089, 2.805, 6.92], [6.007, 4.313, 4.874], [4.041, 5.57, 0.988], [4.001, 7.174, 2.95], [6.076, 8.525, 2.892], [6.015, 9.999, 1.059], [3.964, 5.672, 4.878], [3.94, 7.11, 6.844], [6.0, 8.577, 6.929], [6.016, 9.999, 4.837]]}}, "second_layer": {"material": "In0.125Al0.875P0.9375Sb0.0625", "cell": "one special quasirandom structure of 32 atoms", "unstrained_a_by_Vegards_law_A": 5.559, "mean_strain_in_plane_percent": 1.64, "strain_along_growth_axis_percent": -1.05, "mean_tensile_stress_in_plane_GPa": 2.9, "mean_bond_lengths_A": {"Al–P": 2.398, "Al–Sb": 2.591, "In–P": 2.536}, "band_gap_eV": {"HSE06": 1.925, "HSE06 with spin–orbit coupling": 1.886}, "HSE06_valleys_above_conduction_edge_eV": {"X": [0.0, 0.02, 0.0], "Δ": [0.13, 0.14, 0.13], "L": [0.79, 0.8, 1.01, 1.04], "Γ": [1.03]}, "splitting_of_top_two_valence_bands_from_its_parents_under_this_strain_eV": 0.15, "small_cells_own_highest_level_above_the_valence_edge_eV": 0.055, "structure_before_relaxing": {"cell_A": [[7.99, 0.0, 0.0], [0.0, 11.3, 0.0], [0.0, 0.0, 7.785]], "symbols": ["Al", "P", "Al", "P", "Al", "P", "In", "P", "In", "P", "Al", "P", "Al", "P", "Al", "Sb", "Al", "P", "Al", "P", "Al", "P", "Al", "P", "Al", "P", "Al", "P", "Al", "P", "Al", "P"], "positions_A": [[0.0, 0.0, 0.973], [0.0, 1.412, 2.92], [1.998, 2.825, 2.92], [1.998, 4.238, 0.973], [0.0, 0.0, 4.866], [0.0, 1.412, 6.812], [1.998, 2.825, 6.812], [1.998, 4.238, 4.866], [0.0, 5.65, 0.973], [0.0, 7.062, 2.92], [1.998, 8.475, 2.92], [1.998, 9.888, 0.973], [0.0, 5.65, 4.866], [0.0, 7.062, 6.812], [1.998, 8.475, 6.812], [1.998, 9.888, 4.866], [3.995, 0.0, 0.973], [3.995, 1.412, 2.92], [5.993, 2.825, 2.92], [5.993, 4.238, 0.973], [3.995, 0.0, 4.866], [3.995, 1.412, 6.812], [5.993, 2.825, 6.812], [5.993, 4.238, 4.866], [3.995, 5.65, 0.973], [3.995, 7.062, 2.92], [5.993, 8.475, 2.92], [5.993, 9.888, 0.973], [3.995, 5.65, 4.866], [3.995, 7.062, 6.812], [5.993, 8.475, 6.812], [5.993, 9.888, 4.866]]}, "structure_after_relaxing": {"cell_A": [[7.99, 0.0, 0.0], [0.0, 11.3, 0.0], [0.0, 0.0, 7.779]], "symbols": ["Al", "P", "Al", "P", "Al", "P", "In", "P", "In", "P", "Al", "P", "Al", "P", "Al", "Sb", "Al", "P", "Al", "P", "Al", "P", "Al", "P", "Al", "P", "Al", "P", "Al", "P", "Al", "P"], "positions_A": [[-0.023, -0.033, 0.99], [-0.022, 1.465, 2.89], [2.014, 2.808, 2.935], [2.098, 4.242, 1.063], [-0.157, 0.09, 4.843], [-0.124, 1.377, 6.834], [2.013, 2.78, 6.782], [1.994, 4.335, 4.768], [-0.038, 5.614, 0.985], [-0.029, 7.142, 2.989], [2.014, 8.377, 2.804], [1.997, 9.894, 0.974], [-0.016, 5.667, 4.847], [-0.023, 7.121, 6.735], [2.012, 8.371, 6.922], [2.006, 9.935, 4.865], [4.017, -0.04, 0.992], [4.017, 1.439, 2.903], [5.977, 2.827, 2.912], [5.886, 4.165, 0.971], [4.152, 0.081, 4.844], [4.121, 1.35, 6.826], [5.976, 2.825, 6.811], [5.993, 4.251, 4.861], [4.028, 5.632, 0.986], [4.032, 7.057, 2.897], [5.982, 8.484, 2.921], [5.992, 9.874, 0.984], [4.008, 5.658, 4.848], [4.021, 7.036, 6.827], [5.98, 8.486, 6.801], [5.985, 9.889, 4.848]]}}, "superlattice_before_relaxing": {"cell_A": [[7.99, 0.0, 0.0], [0.0, 11.3, 0.0], [0.0, 0.0, 31.257]], "symbols": ["Zn", "S", "Zn", "Se", "Zn", "S", "Zn", "Se", "Zn", "S", "Zn", "S", "Zn", "Se", "Zn", "Se", "Zn", "S", "Mg", "S", "Zn", "Se", "Mg", "Se", "Mg", "Se", "Zn", "S", "Zn", "Se", "Mg", "Se", "Zn", "S", "Zn", "Se", "Zn", "S", "Zn", "Se", "Zn", "S", "Zn", "S", "Zn", "Se", "Zn", "Se", "Zn", "S", "Mg", "S", "Zn", "Se", "Mg", "Se", "Mg", "Se", "Zn", "S", "Zn", "Se", "Mg", "Se", "Al", "P", "Al", "P", "Al", "P", "In", "P", "In", "P", "Al", "P", "Al", "P", "Al", "Sb", "Al", "P", "Al", "P", "Al", "P", "Al", "P", "Al", "P", "Al", "P", "Al", "P", "Al", "P", "Al", "P", "Al", "P", "Al", "P", "In", "P", "In", "P", "Al", "P", "Al", "P", "Al", "Sb", "Al", "P", "Al", "P", "Al", "P", "Al", "P", "Al", "P", "Al", "P", "Al", "P", "Al", "P"], "positions_A": [[0.041, 11.275, 1.003], [0.058, 1.344, 2.924], [1.979, 2.674, 2.944], [1.924, 4.153, 1.006], [0.034, 0.082, 4.896], [0.051, 1.322, 6.894], [1.919, 2.736, 6.864], [1.977, 4.2, 4.877], [7.965, 5.647, 1.064], [7.985, 7.111, 2.912], [1.915, 8.484, 2.882], [1.975, 9.903, 1.006], [0.026, 5.724, 4.82], [0.043, 7.048, 6.895], [1.973, 8.543, 6.942], [1.968, 9.897, 4.893], [3.957, 11.214, 1.059], [3.928, 1.359, 2.913], [6.002, 2.71, 2.891], [6.081, 4.252, 1.014], [3.958, 0.022, 4.829], [3.957, 1.355, 6.897], [6.089, 2.805, 6.92], [6.007, 4.313, 4.874], [4.041, 5.57, 0.988], [4.001, 7.174, 2.95], [6.076, 8.525, 2.892], [6.015, 9.999, 1.059], [3.964, 5.672, 4.878], [3.94, 7.11, 6.844], [6.0, 8.577, 6.929], [6.016, 9.999, 4.837], [0.041, 11.275, 8.852], [0.058, 1.344, 10.774], [1.979, 2.674, 10.793], [1.924, 4.153, 8.855], [0.034, 0.082, 12.746], [0.051, 1.322, 14.744], [1.919, 2.736, 14.713], [1.977, 4.2, 12.726], [7.965, 5.647, 8.913], [7.985, 7.111, 10.761], [1.915, 8.484, 10.732], [1.975, 9.903, 8.855], [0.026, 5.724, 12.67], [0.043, 7.048, 14.745], [1.973, 8.543, 14.792], [1.968, 9.897, 12.743], [3.957, 11.214, 8.908], [3.928, 1.359, 10.763], [6.002, 2.71, 10.74], [6.081, 4.252, 8.863], [3.958, 0.022, 12.678], [3.957, 1.355, 14.747], [6.089, 2.805, 14.769], [6.007, 4.313, 12.723], [4.041, 5.57, 8.838], [4.001, 7.174, 10.799], [6.076, 8.525, 10.741], [6.015, 9.999, 8.908], [3.964, 5.672, 12.728], [3.94, 7.11, 14.694], [6.0, 8.577, 14.779], [6.016, 9.999, 12.686], [7.967, 11.267, 16.689], [7.968, 1.465, 18.589], [2.014, 2.808, 18.634], [2.098, 4.242, 16.762], [7.834, 0.09, 20.542], [7.866, 1.377, 22.533], [2.013, 2.78, 22.481], [1.994, 4.335, 20.467], [7.952, 5.614, 16.684], [7.961, 7.142, 18.688], [2.014, 8.377, 18.503], [1.997, 9.894, 16.673], [7.974, 5.667, 20.547], [7.967, 7.121, 22.434], [2.012, 8.371, 22.622], [2.006, 9.935, 20.564], [4.017, 11.26, 16.691], [4.017, 1.439, 18.602], [5.977, 2.827, 18.611], [5.886, 4.165, 16.67], [4.152, 0.081, 20.543], [4.121, 1.35, 22.525], [5.976, 2.825, 22.51], [5.993, 4.251, 20.56], [4.028, 5.632, 16.685], [4.032, 7.057, 18.596], [5.982, 8.484, 18.62], [5.992, 9.874, 16.683], [4.008, 5.658, 20.547], [4.021, 7.036, 22.526], [5.98, 8.486, 22.5], [5.985, 9.889, 20.547], [7.967, 11.267, 24.468], [7.968, 1.465, 26.368], [2.014, 2.808, 26.413], [2.098, 4.242, 24.541], [7.834, 0.09, 28.321], [7.866, 1.377, 30.312], [2.013, 2.78, 30.26], [1.994, 4.335, 28.245], [7.952, 5.614, 24.463], [7.961, 7.142, 26.467], [2.014, 8.377, 26.282], [1.997, 9.894, 24.452], [7.974, 5.667, 28.325], [7.967, 7.121, 30.213], [2.012, 8.371, 30.4], [2.006, 9.935, 28.343], [4.017, 11.26, 24.469], [4.017, 1.439, 26.381], [5.977, 2.827, 26.39], [5.886, 4.165, 24.449], [4.152, 0.081, 28.322], [4.121, 1.35, 30.304], [5.976, 2.825, 30.289], [5.993, 4.251, 28.339], [4.028, 5.632, 24.464], [4.032, 7.057, 26.375], [5.982, 8.484, 26.399], [5.992, 9.874, 24.462], [4.008, 5.658, 28.325], [4.021, 7.036, 30.305], [5.98, 8.486, 30.279], [5.985, 9.889, 28.326]]}, "superlattice_after_relaxing": {"cell_A": [[7.99, 0.0, 0.0], [0.0, 11.3, 0.0], [0.0, 0.0, 31.257]], "symbols": ["Zn", "S", "Zn", "Se", "Zn", "S", "Zn", "Se", "Zn", "S", "Zn", "S", "Zn", "Se", "Zn", "Se", "Zn", "S", "Mg", "S", "Zn", "Se", "Mg", "Se", "Mg", "Se", "Zn", "S", "Zn", "Se", "Mg", "Se", "Zn", "S", "Zn", "Se", "Zn", "S", "Zn", "Se", "Zn", "S", "Zn", "S", "Zn", "Se", "Zn", "Se", "Zn", "S", "Mg", "S", "Zn", "Se", "Mg", "Se", "Mg", "Se", "Zn", "S", "Zn", "Se", "Mg", "Se", "Al", "P", "Al", "P", "Al", "P", "In", "P", "In", "P", "Al", "P", "Al", "P", "Al", "Sb", "Al", "P", "Al", "P", "Al", "P", "Al", "P", "Al", "P", "Al", "P", "Al", "P", "Al", "P", "Al", "P", "Al", "P", "Al", "P", "In", "P", "In", "P", "Al", "P", "Al", "P", "Al", "Sb", "Al", "P", "Al", "P", "Al", "P", "Al", "P", "Al", "P", "Al", "P", "Al", "P", "Al", "P"], "positions_A": [[-0.007, 11.239, 0.885], [0.053, 1.242, 2.889], [1.972, 2.592, 2.926], [1.92, 4.226, 1.101], [0.031, 0.01, 4.881], [0.041, 1.246, 6.885], [1.917, 2.652, 6.862], [1.969, 4.106, 4.874], [7.918, 5.714, 0.937], [7.976, 7.041, 2.906], [1.915, 8.412, 2.894], [1.987, 9.823, 0.994], [0.021, 5.635, 4.79], [0.034, 6.969, 6.859], [1.976, 8.455, 6.915], [1.969, 9.83, 4.884], [3.996, 11.235, 0.892], [3.926, 1.268, 2.861], [6.001, 2.608, 2.82], [6.074, 4.168, 0.918], [3.958, -0.046, 4.79], [3.958, 1.275, 6.868], [6.082, 2.727, 6.868], [6.003, 4.213, 4.804], [4.075, 5.592, 0.918], [3.994, 7.087, 2.959], [6.064, 8.423, 2.858], [5.998, 9.817, 0.931], [3.959, 5.577, 4.881], [3.946, 7.017, 6.851], [5.995, 8.504, 6.887], [6.012, 9.925, 4.784], [0.034, 11.19, 8.839], [0.054, 1.259, 10.776], [1.977, 2.593, 10.789], [1.925, 4.072, 8.851], [0.047, -0.001, 12.761], [0.083, 1.297, 14.777], [1.967, 2.803, 14.843], [1.973, 4.107, 12.727], [7.96, 5.558, 8.869], [7.984, 7.033, 10.705], [1.921, 8.4, 10.689], [1.979, 9.825, 8.823], [0.036, 5.64, 12.6], [0.067, 7.073, 14.589], [2.004, 8.591, 14.813], [1.984, 9.822, 12.686], [3.963, 11.14, 8.881], [3.94, 1.292, 10.738], [6.012, 2.64, 10.711], [6.075, 4.162, 8.821], [3.962, -0.063, 12.639], [3.938, 1.283, 14.715], [6.059, 2.729, 14.763], [6.021, 4.223, 12.701], [4.043, 5.487, 8.858], [4.003, 7.079, 10.837], [6.073, 8.444, 10.727], [6.011, 9.909, 8.882], [3.964, 5.558, 12.763], [3.922, 6.98, 14.777], [5.974, 8.523, 14.793], [6.018, 9.921, 12.675], [8.005, 11.334, 16.765], [7.966, 1.56, 18.623], [2.007, 2.881, 18.666], [2.09, 4.183, 16.708], [7.828, 0.157, 20.558], [7.864, 1.452, 22.543], [2.01, 2.857, 22.488], [1.992, 4.427, 20.481], [7.98, 5.578, 16.774], [7.959, 7.218, 18.687], [2.007, 8.447, 18.503], [1.994, 9.971, 16.691], [7.972, 5.757, 20.572], [7.969, 7.202, 22.466], [2.011, 8.456, 22.649], [2.003, 10.003, 20.576], [3.989, 11.296, 16.812], [4.013, 1.535, 18.655], [5.973, 2.926, 18.662], [5.877, 4.223, 16.724], [4.153, 0.15, 20.576], [4.121, 1.428, 22.551], [5.977, 2.904, 22.543], [5.992, 4.339, 20.61], [3.988, 5.597, 16.788], [4.022, 7.132, 18.606], [5.98, 8.581, 18.64], [6.003, 10.038, 16.779], [4.008, 5.747, 20.569], [4.019, 7.122, 22.542], [5.981, 8.563, 22.539], [5.982, 9.952, 20.59], [7.97, 11.347, 24.479], [7.972, 1.55, 26.368], [2.019, 2.892, 26.421], [2.1, 4.32, 24.549], [7.832, 0.164, 28.304], [7.849, 1.404, 30.302], [1.989, 2.755, 30.171], [2.001, 4.42, 28.258], [7.956, 5.696, 24.501], [7.968, 7.223, 26.514], [2.019, 8.465, 26.33], [1.997, 9.973, 24.487], [7.978, 5.748, 28.379], [7.96, 7.116, 30.335], [1.999, 8.377, 30.42], [2.002, 10.017, 28.412], [4.018, 11.338, 24.495], [4.017, 1.511, 26.406], [5.976, 2.903, 26.41], [5.886, 4.246, 24.478], [4.162, 0.165, 28.358], [4.146, 1.438, 30.337], [6.016, 2.886, 30.26], [5.995, 4.337, 28.35], [4.026, 5.711, 24.467], [4.032, 7.137, 26.364], [5.982, 8.558, 26.422], [5.996, 9.955, 24.493], [4.014, 5.759, 28.319], [4.032, 7.151, 30.241], [5.997, 8.509, 30.253], [5.994, 9.966, 28.346]]}, "run_times": ["r²SCAN+rVV10 relaxation of a strained layer in VASP, 2 runs (32 atoms): 1,054 to 2,276 s each on 16 vCPUs (AMD EPYC).", "r²SCAN and HSE06 levels of a strained layer in VASP, 2 runs (32 atoms): 987 to 1,463 s each on 16 vCPUs (AMD EPYC).", "r²SCAN levels of a strained layer, without and with spin–orbit coupling, in VASP, 2 runs (32 atoms): 299 to 656 s each on 16 vCPUs (AMD EPYC).", "r²SCAN relaxation of the superlattice in VASP (128 atoms): 2,769 s on 60 vCPUs (AMD EPYC)."]}